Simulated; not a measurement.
{"formula": "Zr5GaSb3", "space_group": "P6_3/mcm", "property": "orbital make-up of the electronic states", "method": {"name": "r²SCAN, with Löwdin's projections of the states", "program": "our DFT code", "known_error": "In our tests on 61 crystals, our DFT code and VASP agreed within 0.05 eV on a centre and 1 point on a share nine times in ten, but another choice of orbitals often changes a share by 10 to 60% of itself, and typically moves a centre by 0.1 eV, or by 0.3 for an early metal's d and 0.7 for a metal's p."}, "notes": ["Our DFT code projects the states on free atoms' orbitals, made orthogonal by Löwdin's method, and our own script averages over energy, so counts and shares are approximate.", "A shell's centre is the mean energy of the middle 80% of its filled states, over all its element's atoms, and its marks are the means around their 10% and 90% points. Its count includes its share of the bonds, so a formally empty shell has one too.", "Energies are from the Fermi level, and states are counted down to −17 eV. A shell may have gaps between its marks, so its centre is a mean and needn't be a level. Weight in a distant band can pull a mark far out, and the centre too.", "Densities of states are of both spins, and are converged to about 5%, except beside narrow peaks and in dips. Those at the Fermi level are averaged over about 0.1 eV, so beside a steep edge they take in its tail.", "The rest of the states lies in shells that aren't named, such as most elements' outer s, or in no orbital, as between the atoms. Most metals' empty p shells aren't projected on, so their neighbours' counts and shares take in part of that weight.", "These states are calculated without spin–orbit coupling, which would split Sb 5p."], "structure": {"cell": {"a": 8.665, "c": 5.848}, "sites": [["Zr", "4d", "1/3", "2/3", 0], ["Zr", "6g", 0.2667, 0, 0.25], ["Ga", "2b", 0, 0, 0], ["Sb", "6g", 0.6102, 0, 0.25]], "relaxed_in": "r²SCAN", "starting_structure": "a calculated one from the Open Quantum Materials Database"}, "values": {"filled_shells": {"Zr 4d": {"electrons_per_atom": 3.3, "centre_eV": -2.24, "lower_mark_eV": -6.1, "upper_mark_eV": -0.5}, "Ga 4s": {"electrons_per_atom": 1.1, "centre_eV": -6.89, "lower_mark_eV": -8.2, "upper_mark_eV": -4.2}, "Ga 4p": {"electrons_per_atom": 2.2, "centre_eV": -2.8, "lower_mark_eV": null, "upper_mark_eV": -0.8}, "Sb 5s": {"electrons_per_atom": 1.5, "centre_eV": -10.46, "lower_mark_eV": -11.3, "upper_mark_eV": -8.0}, "Sb 5p": {"electrons_per_atom": 3.5, "centre_eV": -3.88, "lower_mark_eV": -5.5, "upper_mark_eV": -2.2}}, "states_at_the_fermi_level_per_eV_per_atom": 0.38, "mean_states_per_eV_per_atom_in_ranges_from_the_fermi_level": {"−1.5 to 0 eV": 0.62, "−0.3 to 0 eV": 0.39, "0 to 0.3 eV": 0.43, "0 to 1.5 eV": 0.62}, "shares_at_the_fermi_level_percent": {"Zr 4d": 82, "Sb 5p": 7, "Ga 4p": 3, "Sb 5s": 1, "the rest": 7}, "states_at_the_fermi_level_per_eV_per_atom_of_its_element": {"Zr 4d": 0.56, "Ga 4s": 0.013, "Ga 4p": 0.11, "Sb 5s": 0.01, "Sb 5p": 0.079}}, "ground_state": {"method": "r²SCAN", "program": "our DFT code", "energy_above_hull_meV_per_atom": 0, "magnetic_order": "none"}, "notes_on_the_results": {"notes": ["Part of Ga 4p lies far down, among the s bands, which pull its lower mark down to −7.2 eV, so that isn't given as a value.", "Within 1.5 eV of the Fermi level the density of states, per eV and atom and averaged over about 0.1 eV, is highest (0.98) at −1.40 eV. It stays above half of that from −1.98 to −0.63 eV, which reaches beyond those 1.5 eV. Within 1.5 eV of the Fermi level it is lowest (0.38) at the Fermi level."]}, "run_times": {"this_property": ["Our DFT code, r²SCAN single point with density of states (18 atoms, 150 k-points, 891-point k-mesh for the density of states): 32 s on 16 vCPUs (AMD EPYC)."]}}